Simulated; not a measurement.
{"formula": "CsK2Ho(PO4)2", "space_group": "P-3m1", "property": "electronic permittivity and Born charges", "method": {"name": "HSE06 perturbation theory, with the ions held, on the structure from r²SCAN", "program": "our DFT code", "known_error": "In our tests of HSE06 on 19 crystals without moments, the electronic permittivity was typically 2% from the measured one, and at worst 35% too low, but no tested crystal had 4f in the core."}, "notes": ["The indices and the reflectance, at normal incidence, hold well below the gap and above the vibrations, and the polarisability is by Clausius and Mossotti's relation. A single permittivity is a mean over directions, and the single index and the reflectance follow from the mean electronic permittivity. The principal indices are listed lowest first, and the birefringence is their spread.", "Tensors have x along a and y in the plane of a and b, and a Born tensor is that of the atom at its site's listed position, with a row for each direction of the field. An element's sites are numbered in the structure's order.", "The structure's stability wasn't tested in HSE06.", "The remaining notes are on the crystal's structure and ground state.", "Ho is calculated as trivalent, with its 4f electrons held in the core, so their moment and levels are left out. Its PAW file is pslibrary's, regenerated with an added f projector that was set by agreement with VASP.", "The gap in r²SCAN is usually too narrow, but the 4f levels that are left out, above all Pr's and Tb's, can really lie inside a wide gap, and make the real one narrower still."], "values": {"electronic_permittivity": 2.62, "refractive_index": 1.62, "principal_refractive_indices": [1.606, 1.623, 1.623], "birefringence": 0.017, "reflectance_below_the_gap": 0.056, "electronic_polarisability_Å3_per_formula_unit": 18.4, "electronic_permittivity_tensor": [[2.64, 0, 0], [0, 2.64, 0], [0, 0, 2.58]], "born_charges_e": [{"site": "Cs", "mean": 1.35, "tensor": [[1.33, 0, 0], [0, 1.33, 0], [0, 0, 1.39]]}, {"site": "K", "mean": 1.22, "tensor": [[1.22, 0, 0], [0, 1.22, 0], [0, 0, 1.24]]}, {"site": "Ho", "mean": 4.13, "tensor": [[4.22, 0, 0], [0, 4.22, 0], [0, 0, 3.95]]}, {"site": "P", "mean": 3.58, "tensor": [[3.73, 0, 0], [0, 3.73, 0], [0, 0, 3.3]]}, {"site": "O1", "mean": -1.67, "tensor": [[-1.35, 0, 0], [0, -1.35, 0], [0, 0, -2.31]]}, {"site": "O2", "mean": -1.96, "tensor": [[-2.55, 0.73, -0.73], [0.73, -1.7, 0.42], [-0.58, 0.34, -1.63]]}]}, "structure": {"cell": {"a": 5.651, "c": 7.955}, "sites": [["Cs", "1a", 0, 0, 0], ["K", "2d", "1/3", "2/3", 0.254], ["Ho", "1b", 0, 0, 0.5], ["P", "2d", "1/3", "2/3", 0.7313], ["O", "2d", "1/3", "2/3", 0.9214], ["O", "6i", 0.1849, 0.8151, 0.6624]], "relaxed_in": "r²SCAN", "starting_structure": "a measured one from the Crystallography Open Database"}, "ground_state": {"method": "r²SCAN", "program": "our DFT code", "energy_above_hull_meV_per_atom": 0, "magnetic_order_without_4f_moments": "none"}, "run_times": {"this_property": ["Our DFT code, HSE06 single point (14 atoms, 18 k-points): 26 s on 16 vCPUs (AMD EPYC).", "Our DFT code, HSE06 DFPT permittivity and Born charges with their ground state (14 atoms, 18 k-points): 1.9 min on 16 vCPUs (AMD EPYC).", "Together these used 37 vCPU-minutes."]}}